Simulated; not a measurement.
{"formula": "Ba2CaAg3Sb4", "space_group": "P-4m2", "property": "relaxed structure and formation energy", "method": {"name": "r²SCAN+rVV10", "program": "dft"}, "notes": ["A learned potential took the relaxation's first steps, and DFT finished it. No distortion of lower symmetry was looked for, except any that an order of spins or orbitals brings, so the crystal may be unstable against one.", "The values with spin–orbit coupling rest on a further run, with no atom moved. All the others leave it out.", "The hull is built from a list of measured and predicted phases of these elements, in the same method. Most of those were relaxed by a learned potential and then loosely by DFT, which in a few left the potential's cell as it was.", "In our tests the cohesive energies of 22 transition metals missed by 0.4 eV per atom on average, and a compound carries its elements' errors in proportion.", "The states at the Fermi level are averaged over about 0.1 eV.", "A label such as Ag1 counts that element's sites, in the structure's order.", "The formation energy is relative to bcc Ba, fcc Ca, fcc Ag and rhombohedral Sb.", "Our list of phases has no other structure of this formula, so none was compared."], "values": {"formation_energy_eV_per_atom": -0.754, "energy_above_hull_meV_per_atom": 47, "cohesive_energy_eV_per_atom": 3.49, "band_gap_eV": 0.0, "states_at_fermi_level_per_eV_per_atom": 0.12, "unenhanced_sommerfeld_coefficient_mJ_per_K2_per_mol_of_atoms": 0.28, "density_g_per_cm3": 6.51, "volume_Å3_per_atom": 28.72, "magnetic_order": "none", "formation_energy_with_spin_orbit_eV_per_atom": -0.755, "band_gap_with_spin_orbit_eV": 0.0, "states_at_fermi_level_with_spin_orbit_per_eV_per_atom": 0.12, "dimensions_of_bonding": 3, "is_polar": false, "nearest_neighbours_Å": {"Ag–Sb": 2.75, "Ca–Sb": 3.02, "Ba–Ag": 3.69}, "neighbours": {"Ba": "6 Ag (4 at 3.69 and 2 at 4.04 Å), 8 Sb (4 at 3.72 and 4 at 3.74 Å) and 2 Ca at 4.04 Å", "Ca": "4 Sb at 3.02 Å, 4 Ag at 3.45 Å and 4 Ba at 4.04 Å", "Ag1": "4 Sb at 3.02 Å, 4 Ca at 3.45 Å and 4 Ba at 4.04 Å", "Ag2": "5 Sb (1 at 2.75 and 4 at 2.86 Å) and 4 Ba at 3.69 Å", "Sb1 and Sb2": "4 Ag at 2.86 Å, 4 Sb at 3.45 Å and 4 Ba at 3.72 Å [distorted cuboctahedron]", "Sb3": "3 Ag (1 at 2.75 and 2 at 3.02 Å), 2 Ca at 3.02 Å and 4 Ba at 3.74 Å"}, "lowest_mixture_of_other_formulas": [{"formula": "BaCaAg2Sb2", "space_group": "P-3m1", "share_of_atoms": 0.6, "formation_energy_eV_per_atom": -0.864, "structure_is_from": "Alexandria"}, {"formula": "BaAg2Sb2", "space_group": "C2/m", "share_of_atoms": 0.167, "formation_energy_eV_per_atom": -0.583, "structure_is_from": "our own calculations"}, {"formula": "BaSb3", "space_group": "C2/m", "share_of_atoms": 0.133, "formation_energy_eV_per_atom": -0.695, "structure_is_from": "the Materials Project"}, {"formula": "BaAgSb", "space_group": "P6_3/mmc", "share_of_atoms": 0.1, "formation_energy_eV_per_atom": -0.925, "structure_is_from": "the Materials Project"}], "energy_above_that_mixture_meV_per_atom": 47}, "structure": {"cell": {"a": 4.884, "c": 12.038}, "sites": [["Ba", "2g", 0, 0.5, 0.2672], ["Ca", "1a", 0, 0, 0], ["Ag", "1b", 0.5, 0.5, 0], ["Ag", "2g", 0, 0.5, 0.6239], ["Sb", "1c", 0.5, 0.5, 0.5], ["Sb", "1d", 0, 0, 0.5], ["Sb", "2g", 0, 0.5, 0.8524]], "relaxed_in": "r²SCAN+rVV10", "before_relaxation": {"source": "a calculated one from the Alexandria database", "space_group": "P-4m2", "cell": {"a": 4.937, "c": 12.219}, "sites": [["Ba", "2g", 0, 0.5, 0.2673], ["Ca", "1a", 0, 0, 0], ["Ag", "1b", 0.5, 0.5, 0], ["Ag", "2g", 0, 0.5, 0.6248], ["Sb", "1c", 0.5, 0.5, 0.5], ["Sb", "1d", 0, 0, 0.5], ["Sb", "2g", 0, 0.5, 0.8526]]}}, "notes_on_the_results": {"notes": ["No lower state came from starting with parallel spins."], "on_the_method": {"known_error": "On compounds with a large volume per atom in our tests, it missed measured formation enthalpies by 0.06 eV per atom and volumes by 1.7% on average. Its competing phases and elements may have used any of our builds. Put on one zero, their energies agreed within 0.13 meV per atom in nine of ten, but about one magnetic run in fifty ended in another state."}}, "run_times": {"relaxation_and_ground_state": ["The learned potential PET-MAD, first guess at the structure, which DFT may not use (10 atoms): 11 s on 4 vCPUs (AMD EPYC).", "r²SCAN+rVV10 single point, 5 runs (10 atoms): from 15 s (32 k-points, spin-polarised) to 36 s (294 k-points) on 4 vCPUs (AMD EPYC), summing to 1.9 min.", "r²SCAN+rVV10 relaxation (10 atoms, 128 k-points, 5 steps): 20 s on 16 vCPUs (AMD EPYC).", "r²SCAN+rVV10 single point with band energies (10 atoms, 192 k-points, bands at 102 k-points): 20 s on 16 vCPUs (AMD EPYC).", "r²SCAN+rVV10 single point with density of states (10 atoms, 72 k-points, 576-point k-mesh for the density of states): 12 s on 16 vCPUs (AMD EPYC).", "r²SCAN+rVV10+SOC single point with density of states (10 atoms, 72 k-points, 576-point k-mesh for the density of states): 32 s on 16 vCPUs (AMD EPYC).", "Together these used 31 vCPU-minutes."]}}